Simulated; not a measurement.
{"formula": "Mg2Au6Sn", "space_group": "C2/m", "property": "Mössbauer parameters", "of": {"nucleus": "119Sn"}, "method": {"name": "r²SCAN", "program": "dft", "known_error": "In our tests its isomer shifts missed 27 measured ones by 0.12 mm/s on average, and its splittings were typically a quarter off, and too large for tin(II)."}, "notes": ["The parameters are for atoms at rest. Velocities are for the γ ray of 23.87 keV. The splitting has the sign of eQVzz, for the excited level's tabulated quadrupole moment Q of −132 mb (Stone, IAEA, INDC(NDS)-0833, 2021).", "The isomer shift is against CaSnO₃ or SnO₂, from the density at the nucleus by a straight line that is fitted to the measured shifts of 27 sites. How well it ranks similar crystals hasn't been tested.", "Spin–orbit coupling is left out, which can move the gradients at and beside Au and Sn. In our tests it moved some heavy elements' by next to nothing, and Bi's in Bi₂Se₃ by over half."], "values": {"sites": {"Sn": {"isomer_shift_mm_per_s": 2.17, "quadrupole_splitting_mm_per_s": -0.65, "Vzz_1e21_V_per_m2": 7.5, "asymmetry": 0.53, "Vzz_axis": "towards a neighbouring Au"}}}, "structure": {"cell": {"a": 4.934, "b": 14.749, "c": 5.139, "beta": 118.47}, "sites": [["Mg", "4g", 0, 0.334, 0], ["Au", "4i", 0.3385, 0, 0.1663], ["Au", "8j", 0.1641, 0.1722, 0.3203], ["Sn", "2c", 0, 0, 0.5]], "relaxed_in": "r²SCAN", "starting_structure": "a calculated one from the Alexandria database"}, "ground_state": {"method": "r²SCAN", "program": "dft", "energy_above_hull_meV_per_atom": 57, "magnetic_order": "none"}, "notes_on_the_results": {"notes": ["By Löwdin's projections, Sn's valence shell holds 1.71 s and 3.08 p electrons, of which the p orbital along the axis of Vzz holds 0.97 electrons, and the two across it 1.06 each on average. These counts move charge from anions to cations, so they compare only between sites with like neighbours, and to about 0.03 electron. In our tests an imbalance of under 0.2 electron followed the gradient poorly. In a few test crystals an s electron was worth about +3.6 mm/s of shift, and a p electron −0.4."]}, "run_times": {"this_property": ["r²SCAN single point with electric field gradients, 2 runs (9 atoms): 23 s (1,404 k-points) and 40 s (2,808 k-points) on 16 vCPUs (AMD EPYC).", "r²SCAN single point (9 atoms, 600 k-points): 18 s on 16 vCPUs (AMD EPYC).", "Together these used 22 vCPU-minutes."]}}